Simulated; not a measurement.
{"formula": "Ti4MoNi3", "space_group": "Pmmm", "property": "relaxed structure and formation energy", "method": {"name": "r²SCAN", "program": "dft", "known_error": "On magnetic metals in our tests, it missed measured formation enthalpies by 0.08 eV per atom and volumes by 2% on average. Its competing phases and elements may have used any of our builds. Put on one zero, their energies agreed within 0.13 meV per atom in nine of ten, but about one magnetic run in fifty ended in another state."}, "notes": ["A learned potential took the relaxation's first steps, and DFT finished it. No distortion of lower symmetry was looked for, except any that an order of spins or orbitals brings, so the crystal may be unstable against one.", "The hull is built from a list of measured and predicted phases of these elements, in the same method. Most of those were relaxed by a learned potential and then loosely by DFT, which in a few left the potential's cell as it was.", "In our tests the cohesive energies of 22 transition metals missed by 0.4 eV per atom on average, and a compound carries its elements' errors in proportion.", "The states at the Fermi level are averaged over about 0.1 eV.", "A label such as Ti1 counts that element's sites, in the structure's order.", "The formation energy is relative to ω-Ti (lower in r²SCAN than its usual form), bcc Mo and ferromagnetic fcc Ni.", "Our list of phases has no other structure of this formula, so none was compared.", "r²SCAN can give a metal moments that are too large, or that the real one lacks, and can choose the wrong order."], "values": {"formation_energy_eV_per_atom": -0.298, "energy_above_hull_meV_per_atom": 40, "cohesive_energy_eV_per_atom": 5.09, "band_gap_eV": 0.0, "states_at_fermi_level_per_eV_per_atom": 0.94, "unenhanced_sommerfeld_coefficient_mJ_per_K2_per_mol_of_atoms": 2.22, "density_g_per_cm3": 6.91, "volume_Å3_per_atom": 13.92, "magnetic_order": "antiferromagnetic", "kind_of_order_is_decided_in_this_method": true, "net_moment_μB_per_formula_unit": 0.0, "dimensions_of_bonding": 3, "is_polar": false, "nearest_neighbours_Å": {"Ti–Ni": 2.55, "Ti–Mo": 2.63}, "neighbours": {"Ti1": "4 Mo at 2.63 Å, 4 Ni at 2.69 Å and 6 Ti (4 at 3.00 and 2 at 3.14 Å)", "Ti2": "8 Ni (4 at 2.55 and 4 at 2.63 Å) and 6 Ti (4 at 2.96 and 2 at 3.14 Å)", "Ti3": "6 Ni (2 at 2.60 and 4 at 2.63 Å), 2 Mo at 2.64 Å and 6 Ti (2 at 2.96, 2 at 3.00 and 2 at 3.14 Å)", "Mo": "8 Ti (4 at 2.63 and 4 at 2.64 Å), 4 Ni at 3.04 Å and 2 Mo at 3.14 Å", "Ni1": "8 Ti (4 at 2.60 and 4 at 2.63 Å) and 4 Ni at 2.92 Å", "Ni2": "8 Ti (2 at 2.55, 4 at 2.63 and 2 at 2.69 Å), 2 Ni at 2.92 Å and 2 Mo at 3.04 Å"}, "lowest_mixture_of_other_formulas": [{"formula": "TiNi", "space_group": "Cmcm", "share_of_atoms": 0.5, "formation_energy_eV_per_atom": -0.4, "structure_is_from": "the Materials Project"}, {"formula": "Ti2MoNi", "space_group": "Fm-3m", "share_of_atoms": 0.5, "formation_energy_eV_per_atom": -0.278, "structure_is_from": "the Materials Project"}], "energy_above_that_mixture_meV_per_atom": 40}, "structure": {"cell": {"a": 3.141, "b": 4.228, "c": 8.388}, "sites": [["Ti", "1a", 0, 0, 0], ["Ti", "1c", 0, 0, 0.5], ["Ti", "2r", 0, 0.5, 0.2537], ["Mo", "1f", 0.5, 0.5, 0], ["Ni", "1h", 0.5, 0.5, 0.5], ["Ni", "2s", 0.5, 0, 0.2598]], "relaxed_in": "r²SCAN", "before_relaxation": {"source": "a calculated one from the Alexandria database", "space_group": "Pmmm", "cell": {"a": 3.158, "b": 4.26, "c": 8.437}, "sites": [["Ti", "1a", 0, 0, 0], ["Ti", "1c", 0, 0, 0.5], ["Ti", "2r", 0, 0.5, 0.2533], ["Mo", "1f", 0.5, 0.5, 0], ["Ni", "1h", 0.5, 0.5, 0.5], ["Ni", "2s", 0.5, 0, 0.2574]]}}, "run_times": {"relaxation_and_ground_state": ["The learned potential PET-OMat, first guess at the structure, which DFT may not use (8 atoms): 13 s on 4 vCPUs (AMD EPYC).", "r²SCAN single point, 6 runs (8 atoms): from 12 s (288 k-points, light settings) to 62 s (384 k-points, spin-polarised, light settings) on 4 vCPUs (Intel Xeon), summing to 3.0 min.", "r²SCAN single point, 9 runs (spin-polarised): from 16 s (16 atoms, 144 k-points, light settings) to 63 s (16 atoms, 384 k-points) on 16 vCPUs (Intel Xeon), summing to 4.9 min.", "r²SCAN relaxation, 4 runs (spin-polarised): from 32 s (16 atoms, 189 k-points, 5 steps) to 96 s (16 atoms, 384 k-points, 4 steps) on 16 vCPUs (Intel Xeon), summing to 4.2 min.", "r²SCAN single point, 2 runs (16 atoms, spin-polarised, light settings): 46 s (144 k-points) and 66 s (192 k-points) on 16 vCPUs (Intel Xeon).", "r²SCAN single point with band energies (16 atoms, 384 k-points, bands at 183 k-points, spin-polarised): 52 s on 16 vCPUs (Intel Xeon).", "Together these used 3.4 vCPU-hours."]}}